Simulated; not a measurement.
{"formula": "Ba5ScTi4O15", "space_group": "Cm", "property": "band gap", "method": {"name": "HSE06, without phonons or spin–orbit coupling", "program": "dft", "known_error": "In our tests HSE06 left no gap in two magnets that are measured to have one of about 1 eV or more."}, "notes": ["The calculation keeps the crystal's symmetry, so it could miss a gap that needs orbitals or charges to order, or atoms to pair.", "The remaining notes are on the crystal's structure and ground state.", "Without a U, r²SCAN can turn an insulating oxide or halide with moments into a metal.", "r²SCAN can give a metal moments that are too large, or that the real one lacks, and can choose the wrong order."], "caution": "The crystal's structure or ground state is in some doubt; see the notes after the results.", "structure": {"cell": {"a": 28.429, "b": 5.679, "c": 4.127, "beta": 90.08}, "sites": [["Ba", "2a", 0, 0, 0], ["Ba", "2a", 0.1991, 0, 0.9861], ["Ba", "2a", 0.3995, 0, 0.9973], ["Ba", "2a", 0.6, 0, 0.9905], ["Ba", "2a", 0.7991, 0, 0.9869], ["Sc", "2a", 0.8995, 0, 0.4964], ["Ti", "2a", 0.0992, 0, 0.4639], ["Ti", "2a", 0.2998, 0, 0.4665], ["Ti", "2a", 0.4992, 0, 0.5278], ["Ti", "2a", 0.7, 0, 0.4657], ["O", "2a", 0.1003, 0, 0.021], ["O", "2a", 0.297, 0, 0.0204], ["O", "2a", 0.5019, 0, 0.9766], ["O", "2a", 0.6989, 0, 0.024], ["O", "2a", 0.8996, 0, 0.9967], ["O", "4b", 0.0519, 0.247, 0.4976], ["O", "4b", 0.1495, 0.2501, 0.5064], ["O", "4b", 0.2473, 0.253, 0.507], ["O", "4b", 0.3457, 0.2389, 0.5023], ["O", "4b", 0.4534, 0.239, 0.4924]], "relaxed_in": "r²SCAN", "starting_structure": "a guess, made by putting other elements into another crystal's structure, and relaxing or resizing it with learned potentials"}, "values": {"band_gap_eV": 0.0, "sizes_of_the_largest_moments_within_atomic_spheres_μB": {"O": 0.15}}, "ground_state": {"method": "r²SCAN", "program": "dft", "energy_above_hull_meV_per_atom": 19, "band_gap_eV": 0.0, "magnetic_order": "ferromagnetic", "kind_of_order_is_decided_in_this_method": false}, "notes_on_the_results": {"notes": ["It isn't counted as a half-metal in HSE06: the majority spin has a gap of 3.89 eV, but the Fermi level lies at or beyond its lower edge.", "The remaining notes are on the crystal's structure and ground state.", "The magnetic order is undecided, since the lowest states are too close to rank with confidence.", "The ground state's Fermi level lies about 0.4 eV below a gap of about 2.5 eV, with 1 hole between them for every 25 atoms. A functional without exact exchange, or a high symmetry, can spread out a carrier that the real crystal traps."]}, "run_times": {"this_property": ["HSE06 single point with band energies (25 atoms, 49 k-points, bands at 12 k-points, spin-polarised): 43 min on 16 vCPUs (AMD EPYC).", "PBEsol+U single point (25 atoms, 12 k-points, spin-polarised): 25 s on 4 vCPUs (AMD EPYC).", "HSE06 single point (25 atoms, 49 k-points, spin-polarised): 24 min on 16 vCPUs (AMD EPYC).", "Together these used 18 vCPU-hours."]}}